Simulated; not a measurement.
{"formula": "CsSi", "space_group": "P-43n", "property": "band gap", "method": {"name": "HSE06, without phonons or spin–orbit coupling, but for the values that name the coupling", "program": "our DFT code", "known_error": "In our tests on 150 semiconductors to which it gave 1 to 4 eV, HSE06 missed the measured gap by 0.3 eV on average, and was up to about 1 eV too narrow in ionic ones."}, "caution": "The crystal's structure or ground state is in some doubt; see the notes after the results.", "values": {"band_gap_eV": 2.13, "gap_type": "direct", "valence_top_at": "M", "conduction_bottom_at": "M", "least_direct_gap_eV": 2.13, "band_gap_with_spin_orbit_eV": 2.13}, "structure": {"cell": {"a": 13.621}, "sites": [["Cs", "8e", 0.1666, 0.1666, 0.1666], ["Cs", "24i", 0.0661, 0.1416, 0.6628], ["Si", "8e", 0.4373, 0.4373, 0.4373], ["Si", "24i", 0.0587, 0.4329, 0.6882]], "relaxed_in": "r²SCAN", "starting_structure": "a measured one from the Crystallography Open Database"}, "ground_state": {"method": "r²SCAN", "program": "our DFT code", "energy_above_hull_meV_per_atom": 0, "band_gap_eV": 1.89, "magnetic_order": "none"}, "notes_on_the_results": {"notes": ["Spin–orbit coupling doesn't change the gap in r²SCAN on this structure, and so is taken not to change HSE06's.", "The remaining notes are on the crystal's structure and ground state.", "Only estimates put some other structures of this formula higher, so one may still be lower. They rest on stored DFT results in VASP's r²SCAN, shifted by a fit to the scale of our DFT code's r²SCAN. Only the shift depends on structures that a learned potential relaxed."]}, "run_times": {"this_property": ["Our DFT code, HSE06 single point (64 atoms, 4 k-points): 25 s on 32 vCPUs (AMD EPYC).", "Our DFT code, r²SCAN+SOC single point with band energies (64 atoms, 4 k-points, with a search for the band edges over many further k-points): 12 min on 16 vCPUs (AMD EPYC).", "Together these used 3.3 vCPU-hours.", "Of these, the runs added for a study of the band edges with spin–orbit coupling (methods run: r²SCAN+SOC) used 3.1 vCPU-hours.", "A calculation may also rest on runs that weren't added for it."]}}